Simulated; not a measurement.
{"formula": "PdSe", "space_group": "P4_2/mbc", "property": "point defect", "of": {"defect": "N on Se's site", "site": ["Se", "8g", 0.4036, 0.9036, 0.25]}, "method": {"name": "r²SCAN supercell at one k-point, searched from several starting structures in PBEsol, corrected for its size, and set against HSE06's band edges", "program": "VASP 6.6.1, with our DFT code for the band edges and the permittivity, and pydefect 0.10.1 for the correction", "known_error": "Twenty-four acceptors' levels were 0.26 eV from measured ones on average, and mostly too deep; formation energies were 0.5 eV off for Schottky and Frenkel pairs, nearly all in halides, and a like calculation of neutral oxygen vacancies was 0.8 eV off."}, "notes": ["N₂ is taken as no richer than at 1000 K and 1 bar, and all else is at 0 K."], "caution": "Some of these results are doubtful; see the notes after them.", "values": {"host_band_gap_eV": 0.92, "stable_charges": [1, 0, -1], "transition_levels": [{"charges": "+1/0", "above_valence_band_eV": 0.53, "below_conduction_band_eV": 0.39}, {"charges": "0/-1", "above_valence_band_eV": 0.66, "below_conduction_band_eV": 0.26}], "formation_energy_with_fermi_level_at_valence_band_top_eV": {"+1": 3.24, "0": 3.77, "-1": 4.43}, "formation_energy_with_fermi_level_in_mid_gap_eV": 3.7, "growth_for_these_energies": {"favours_the_defect": "most", "chemical_potentials_from_elements_at_0_K_eV": {"N": -1.03, "Se": -0.61}, "in_equilibrium_with": ["N₂ gas at 1000 K and 1 bar", "solid Pd₁₇Se₁₅ from the Materials Project"]}, "unpaired_electrons": {"+1": 0, "0": 1, "-1": 0}, "capture_of_a_carrier": {"charge_before": -1, "captures": "hole", "zero_phonon_line_eV": 0.66, "relaxation_energy_eV": 0.07, "mean_phonon_energy_meV": null, "huang_rhys_factor": null, "classical_barrier_to_nonradiative_capture_eV": null, "emission_peak_if_radiative_eV": 0.59, "emission_width_at_300_K_eV": 0.14}}, "structure": {"cell": {"a": 11.688, "c": 7.057}, "sites": [["Pd", "8g", 0.1128, 0.6128, 0.25], ["Pd", "8h", 0.0448, 0.1303, 0], ["Pd", "8h", 0.2314, 0.3578, 0], ["Se", "8g", 0.4036, 0.9036, 0.25], ["Se", "16i", 0.1103, 0.823, 0.2245]], "relaxed_in": "r²SCAN", "starting_structure": "a measured one from the Crystallography Open Database"}, "ground_state": {"method": "r²SCAN", "program": "our DFT code", "energy_above_hull_meV_per_atom": 0, "magnetic_order": "none"}, "notes_on_the_results": {"notes": ["Charges from +1 to −1 were calculated, in a supercell of 96 atoms whose images lie 13.7 Å apart. There, at one mean-value k-point, away from Γ, VASP relaxed eleven defect structures with PBEsol, and then, with r²SCAN, the best at each charge that the defect held. A relaxation stops, often at its first step in the second functional, once it is predicted to gain under 4 meV more in the first or 8 meV in the second, and that gain is counted. One that runs out of steps may have up to 50 meV left. The size correction (after Kumagai and Oba) uses a static permittivity of 20 to 21 by axis, from our DFT code's perturbation theory with r²SCAN. That functional gives this crystal a direct gap of only 0.50 eV, so the permittivity is a rough one, from a coarse k-mesh that avoids the points of high symmetry. Of two sites it is on the one that is lowest at a charge of −1, by 0.35 eV in PBEsol. Its other charges were started only there, and on another site its levels may differ.", "Aligned by the mean electrostatic potential, HSE06's valence-band top lies 0.42 eV below r²SCAN's, and its conduction-band bottom 0.14 eV above r²SCAN's, whose gap is 0.35 eV with the supercell's settings. Unless it is said below, a deep level stays put while those edges move, so its depth changes by that edge's shift.", "At a charge of −1, it has 4 Pd at 2.05 to 2.12 Å, where Se had 4 Pd at 2.43 to 2.45 Å. At a charge of 0, with one unpaired electron and 51% of the atoms' spin on one Se and two Pd, it has 4 Pd at 2.04 Å, where Se had 4 Pd at 2.43 to 2.45 Å. At a charge of +1, it has 4 Pd at 2.04 Å, where Se had 4 Pd at 2.43 to 2.45 Å.", "At a charge of −1 the defect can capture a hole from the valence-band top, which frees 0.66 eV. The atoms then move, by 4.5 amu^½ Å in mass-weighted distance, and give 0.07 eV to phonons, so the emission peaks at 0.59 eV. They relax too little within the cell for the phonons' energy to be told from noise, but by a classical estimate the band is 0.14 eV wide at half its height at 300 K. As it came, that energy is 23 meV, for a Huang–Rhys factor of 2.9, which is only for information. The two states' parabolas cross 1.3 eV up, which is the classical barrier to capture without light. Any error in HSE06's gap passes into these energies. With so little relaxation the barrier can't be told from noise either. In our tests in GaN, this method's emission peaks were 0.15 to 0.9 eV too low.", "Not every starting structure settled in the search for a distortion that traps an electron at a charge of +1, so a lower state at a charge of 0 may have been missed.", "The charge 0 is stable by only 0.06 eV, which is within this method's error, so it may not be stable at all. Only the nearest neighbours are listed, so longer bonds may be left out.", "Another form of this crystal is 1 meV per atom lower, so this one may be unstable to a distortion that this supercell can't hold.", "The remaining notes are on the crystal's structure and ground state.", "In r²SCAN, a gap as narrow as this crystal's is often half the real one, or less."]}, "run_times": {"this_property": ["Our DFT code, r²SCAN single point (48 atoms, 12 k-points): 3.4 min on 4 vCPUs (AMD EPYC 7R43).", "Our DFT code, HSE06 single point with band energies (48 atoms, 4 k-points, bands at 6 k-points): 9.0 min on 32 vCPUs (AMD EPYC).", "Our DFT code, HSE06 single point (48 atoms, 4 k-points): 3.1 min on 32 vCPUs (AMD EPYC).", "Our DFT code, r²SCAN single point with band energies (48 atoms, 36 k-points, bands at 4 k-points): 2.7 min on 4 vCPUs (Intel Xeon Platinum 8259CL).", "Our DFT code, r²SCAN DFPT permittivity and Born charges with their ground state (48 atoms, 8 k-points): 33 min on 16 vCPUs (AMD EPYC).", "Our DFT code, r²SCAN DFPT Γ-point phonons with their ground state (48 atoms, 8 k-points): 13 min on one H100 GPU.", "pydefect, finite-size charge corrections, 11 runs: 2 to 3 s each on 4 vCPUs (AMD EPYC), summing to 25 s.", "Its runs, timed or not, include those on the perfect crystal, and any on an element, but not those behind its hull of competing phases."]}}